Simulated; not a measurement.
{"step": "HCHO* → CH2* + O*", "face": "θ-CuAl₂(101)", "about": "Part of a network of reactions for the thermal atomic layer deposition of CuAl2 on itself. The slab was cut from the crystal at rev-vdW-DF2's lattice (a = 6.044, c = 4.870 Å), and is 6.3 Å thick, with its lowest 42% of atoms held and Al and Cu outermost. In rev-vdW-DF2 its surface energy is 20% above that of the lowest face that was tried, (001), at chemical potentials midway between those of the film's equilibria with its two neighbouring solids. In rev-vdW-DF2's tests of this slab with Cl, CO and an adatom, a finer k-mesh than the energies' moved an energy of adsorption by up to 0.03 eV (2.5%), a wider cell (where the site was the same) by 0.01 eV (1.1%), and more held layers by 0.11 eV (10.4%), where the percentages are of those energies' mean size. By rev-vdW-DF2's static energies this ending would take up more Al even at the film's Al-poor limit, so a lone fragment here binds to a face that would probably be partly covered. The film is taken to be this form of the crystal, though it may grow in another, or be amorphous.", "method": "Plane-wave PAW DFT in our DFT code. rev-vdW-DF2 made the structures and vibrations, from starts that learned potentials proposed, and r²SCAN+rVV10, optB88-vdW and RPBE are single points on those structures. optB88-vdW is close kin to rev-vdW-DF2, so their agreement shows little, and RPBE has no dispersion, so it binds large fragments too weakly. A star marks what is adsorbed. Each fragment is alone in its cell on a clean face, where a film that grows is crowded and rough. Energies are electronic, with no zero-point energy unless they say so. The slab is Al48Cu24, with its lowest 30 atoms held, in a cell of 1.41 nm² by 22.5 Å, with a dipole correction. Its k-mesh is 2×2 shifted for structures and 3×3 shifted for energies, which are extrapolated from a Gaussian smearing of 0.2 eV. Each energy had a search for lower electronic states. rev-vdW-DF2's also tested for a magnet, and the other methods have spin only where it found one. Wavenumbers are with the slab held still, so by the reduced mass the stretch of a bond to one of its atoms is too low, by up to about half where that atom is much the lighter. Reactants and products are each at their lowest found, and apart, from runs that aren't among those timed here. Free molecules and solids were relaxed in rev-vdW-DF2 too, in cells and meshes of their own, and each method has one cutoff for them and the slab. Atoms count as bonded within 1.22 times the sum of their covalent radii plus 0.1 Å, and hollows of different stacking aren't told apart.", "search": "The learned potential PET-MAD began 18 scans and 40 guesses with the bonds half made, and refined the lowest, which it also tried at 24 other places. Another learned potential climbed from 32 copies of the lowest tops. DFT tried 2 of the lowest paths, and a lower one may exist. Moves between sites and conformers are taken to be faster than the step. One calculator jumped between all these structures, which is the likely cause of any warning on its trajectory's energy.", "known_errors": ["Against 15 barriers of small molecules on Ru, Rh, Ir and NiAl, derived from measurements (three are those of functionals that match molecular beams, one of them RPBE), the mean absolute error was 0.41 eV (46% of the mean size) in rev-vdW-DF2, 0.50 (55%) in r²SCAN+rVV10, 0.35 (39%) in optB88-vdW and 0.16 (18%) in RPBE. On average rev-vdW-DF2 put the 7 from the gas 0.56 eV (77%) too low, the 5 splittings on the surface 0.29 eV (31%) too low and the 3 recombinations 0.28 eV (22%) too high. In rev-vdW-DF2, 29 differences between them of over 0.2 eV (0.87 on average) were 58% off, and 86% had the right sign. So rev-vdW-DF2 missed our pass mark (0.2 eV and 25%, with differences under 50% off and 85% right in sign). RPBE met it. Trends between faces are barely tested. No measured case had a halogen, a precursor or a large ligand, or was on Mo or a silicide.", "A random 162 steps were searched again on PET-MAD alone, about three times as hard and from another seed. In rev-vdW-DF2 its top was over 0.1 eV lower (about 14% of a typical barrier) in 24, and that much higher in 11. Only 10 of the lower ones were converged saddles that lead to the products, and those were at most 0.5 eV lower.", "As a test of the program alone, VASP made r²SCAN+rVV10 single points on the same structures for 1099 steps of smaller fragments without spin. Its barriers differed from our DFT code's by a mean 0.004 eV (0.6% of their mean size), and by at most 0.03."], "outcome": "The top is a saddle that was converged on DFT's forces, with a negative curvature along its mode. DFT relaxations from its two sides gave the structures before and after it. Those could stop at 0.05 eV/Å, so either may be a shelf and no true minimum.", "top_above_the_reactants_eV": {"rev-vdW-DF2": 0.61, "r²SCAN+rVV10": 0.67, "optB88-vdW": 0.53, "RPBE": 0.91, "range": "0.38 eV, 56% of their mean size (0.14 eV without RPBE)"}, "top_above_the_free_molecule_eV": {"rev-vdW-DF2": -0.99, "r²SCAN+rVV10": -1.14, "optB88-vdW": -1.16, "RPBE": -0.01, "range": "1.15 eV, 139% of their mean size (0.17 eV without RPBE)", "signs": "too near zero to tell"}, "reaction_energy_eV": {"rev-vdW-DF2": -1.31, "r²SCAN+rVV10": -1.46, "optB88-vdW": -1.4, "RPBE": -1.03, "range": "0.43 eV, 33% of their mean size (0.15 eV without RPBE)", "signs": "agree"}, "rates": {"about": "By transition-state theory, at kT/h over the highest in free energy of the top and the two sides, with no tunnelling, diffusion or count of equivalent paths. Where two fragments meet, a constant is per site, and is to be multiplied by both coverages. The adsorbate's atoms vibrate harmonically on a rigid slab, with imaginary modes and those under 50 cm⁻¹ raised to that, which understates the entropy of what is loosely bound.", "°C": [200, 300, 400], "forward": {"rev-vdW-DF2_zero_point_change_to_the_top_eV": -0.09, "rev-vdW-DF2_prefactor_over_the_top_at_300_°C_per_s": "9.5e+12", "log10_rate_constant_per_s": {"rev-vdW-DF2": [7.4, 8.4, 9.1], "r²SCAN+rVV10": [6.8, 7.9, 8.7], "optB88-vdW": [8.3, 9.1, 9.8], "RPBE": [4.2, 5.8, 6.9], "range": [4.1, 3.3, 2.9], "range_without_RPBE": [1.5, 1.2, 1.1]}}, "backward": {"rev-vdW-DF2_zero_point_change_to_the_top_eV": -0.01, "rev-vdW-DF2_prefactor_over_the_top_at_300_°C_per_s": "1.0e+13", "log10_rate_constant_per_s": {"rev-vdW-DF2": [-7.4, -3.8, -1.3], "r²SCAN+rVV10": [-9.6, -5.6, -2.8], "optB88-vdW": [-7.4, -3.8, -1.3], "RPBE": [-7.6, -3.9, -1.4], "range": [2.2, 1.8, 1.5], "range_without_RPBE": [2.2, 1.8, 1.5]}}, "from_the_gas": {"about": "Of an ideal gas that is trapped at every collision, and then either leaves or takes this step, on 15 sites a nm².", "collisions_per_site_and_s_at_10_Pa": [15000.0, 13000.0, 12000.0], "log10_chance_per_collision": {"rev-vdW-DF2": [0.0, 0.0, 0.0], "r²SCAN+rVV10": [0.0, 0.0, 0.0], "optB88-vdW": [0.0, 0.0, 0.0], "RPBE": [-4.3, -4.2, -4.1], "range": [4.3, 4.2, 4.1], "range_without_RPBE": [0.0, 0.0, 0.0]}}}, "in_rev-vdW-DF2": {"apart": {"HCHO*": "C to 1 Al; O to 1 Al and 1 Cu", "CH2*": "C to 2 Al and 1 Cu", "O*": "O to 3 Al"}, "along_the_path": {"before": {"eV_against_the_top_on_the_structures_mesh": -0.49, "parting_C1–O4_Å": 1.5, "bonded": "C to 1 Al; O to 3 Al"}, "top": {"eV_against_the_top_on_the_structures_mesh": 0.0, "parting_C1–O4_Å": 2.05, "bonded": "C to 1 Al; O to 3 Al"}, "after": {"eV_against_the_top_on_the_structures_mesh": -1.86, "parting_C1–O4_Å": 2.76, "bonded": "C to 2 Al and 1 Cu; O to 3 Al"}}, "at_the_top": {"bonds_to_the_slab_Å": {"C1–Al(s)": [1.97], "O4–Al(s)": [1.84, 1.9, 1.98]}, "own_bonds_Å": {"C1–H2": 1.1, "C1–H3": 1.1}, "bader_charge_e": -2.15, "bader_charges_e": {"C1": -0.59, "H2": 0.03, "H3": 0.03, "O4": -1.63}, "work_function_eV": {"clean": 4.6, "with_it": 4.47}, "largest_move_of_a_slab_atom_Å": 0.46, "wavenumbers_cm-1": "412i 163 235 337 471 499 561 683 909 1318 2940 3035", "structure_Å": "C1 0.00 0.00 1.15; H2 -0.41 0.65 1.93; H3 1.06 -0.23 1.33; O4 0.50 1.42 -0.24; Al(s) -1.09 -1.12 -0.05; Al(s) 1.32 0.66 -1.77; Al(s) -0.97 2.50 -0.45; Al(s) 1.93 2.78 0.03"}}, "notes": ["No barrier was sought between the gas and its adsorbed state."], "run_times": ["a search for a fragment's poses with the learned potential PET-MAD (76 atoms): 186 s on 16 vCPUs (AMD EPYC).", "a search for a step's saddles with the learned potential PET-MAD (76 atoms): 684 s on 16 vCPUs (Intel Xeon).", "rev-vdW-DF2 search for a saddle and its ends in our DFT code, with the learned potential PET-MAD choosing the steps (76 atoms): 610 s on 16 vCPUs (AMD EPYC).", "rev-vdW-DF2 relaxation of a slab in our DFT code (72 atoms): 53 s on 16 vCPUs (Intel Xeon).", "rev-vdW-DF2 single point on a slab in our DFT code, with a search for lower electronic states, 3 runs (72 to 76 atoms): 18 to 442 s each on 16 vCPUs (AMD EPYC, Intel Xeon).", "r²SCAN+rVV10 single point on a slab in our DFT code, with a search for lower electronic states, 2 runs (72 to 76 atoms): 152 to 365 s each on 16 vCPUs (Intel Xeon).", "optB88-vdW single point on a slab in our DFT code, with a search for lower electronic states, 2 runs (72 to 76 atoms): 28 to 54 s each on 16 vCPUs (AMD EPYC, Intel Xeon).", "RPBE single point on a slab in our DFT code, with a search for lower electronic states, 2 runs (72 to 76 atoms): 21 to 43 s each on 16 vCPUs (AMD EPYC).", "searches for saddles and their ends with a learned potential, and not DFT (76 atoms): 13 s on one shared H100.", "rev-vdW-DF2 force constants of an adsorbate by finite differences in our DFT code (76 atoms): 288 s on 16 vCPUs (AMD EPYC)."]}